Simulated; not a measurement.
{"material": "Bi(0001) on MgF₂(110) (rutile structure)", "family": "metal films on oxides and halides", "design": {"metal": "Bi(0001)", "substrate": "MgF2(110)"}, "interface": "Bi(0001) on MgF₂(110) (rutile structure)", "metal_structure": "α-arsenic", "model": "A clean film on a clean face, at 0 K. It is strained to a common cell with at least six of its atoms to a layer, and never to a smaller one or a multiple of that, even where the two lattices match, so it usually meets the face at many different sites. The work of adhesion is the work to part them, or twice the metal's surface energy if that is less. The contact angle follows from it by the Young–Dupré equation.", "method": "r²SCAN+rVV10 with PAW at 450 eV, in the DFT code. The learned potential PET-MAD searched for the face's reconstruction and the film's placing, and DFT relaxed the lowest that it found, with the ceramic's lower half held and the film's outer layers rigid. There is no dipole correction. Each material's crystal and surface energy, and an insulator's band edges, were calculated once beforehand, and aren't among this design's timed runs.", "check_against_measurements": {"summary": "The work of adhesion was compared with published wetting, mostly read at second hand (Harding 1970, Ogino 1973, Li 1992, Gladkikh 2015, and others). Nearly all is of liquid drops, whose works were divided by 0.78, the median ratio of the liquids' measured tensions to the calculated surface energies. On 46 pairs, changes were 0.73 J/m² off, against 0.84 for predicting none, but changes of substrate alone were no better than predicting none, and Fe, Co and Ni on silica came out about 1 J/m² too low. So the least change is supported only for a change of metal. A single contact angle, fitted to all pairs, does better, at 0.60. Pairs that reacted in the laboratory were left out, though some are allowed here, such as Ti on MgO. The angle was not scored, and the height and the barrier are unchecked. Three pairs that were found later, on Y₂O₃ and BaTiO₃, were missed by 0.4 to 0.6 J/m², and leave those figures nearly as they are. Only 16 of the listed crystals were compared, so the rest are unchecked, as are films of Sb, Bi and compounds.", "properties": {"work of adhesion": {"bar": "missed, with an error in a change of 0.73 J/m² where at most 0.45 was allowed, and 73% of signs right where 80% were needed", "least_change_taken_as_resolved": "0.8 J/m²"}}, "failed": {"a work of adhesion's change between two substrates": "an error in a change of 0.68 J/m², against a bar of 0.45 and 0.60 for predicting no change"}}, "warnings": ["There is no spin–orbit coupling, which weakens the bonds of metallic bismuth, and lowers the conduction edge of a compound of lead or bismuth."], "work_of_adhesion_J_per_m2": 0.26, "work_to_part_J_per_m2": 0.26, "work_to_part_before_sides_relax_J_per_m2": 0.29, "work_to_part_by_PET_MAD_J_per_m2": 0.13, "given_back_as_sides_relax_J_per_m2": {"film": 0.01, "ceramic": 0.01}, "contact_angle_degrees": 99, "metal_surface_energy_J_per_m2": 0.31, "ceramic_surface_energy_mean_of_both_faces_J_per_m2": 0.91, "first_layer_above_highest_ceramic_atom_angstrom": 2.49, "first_layer_to_nearest_ceramic_atom": {"Bi–F": {"least_angstrom": 2.77, "mean_angstrom": 3.29, "film_atoms": 8, "film_atoms_near_the_least": 5, "near_means_within_angstrom": 0.35}, "Bi–Mg": {"least_angstrom": 3.71, "mean_angstrom": 3.96, "film_atoms": 8, "film_atoms_near_the_least": 5, "near_means_within_angstrom": 0.35}}, "in_the_top_angstrom_of_a_cell_of_the_bare_face": "1 F", "area_angstrom2": 138.5, "film_principal_strains": [0.0266, -0.0473], "angle_as_laid_between_film_shortest_in_plane_bond_and_face_shortest_repeat_degrees": 10.1, "k_mesh": [3, 2, 1], "electron_barrier_with_HSE06_edges_eV": 2.56, "ceramic_HSE06_gap_on_its_mesh_eV": 9.54, "barrier_range_over_the_middle_atoms_eV": 1.18, "barrier_definition": "The bulk's HSE06 conduction edge, lined up on the electrostatic potential at the slab's middle atoms, less the slab's r²SCAN+rVV10 Fermi level. The range is the span of those atoms' line-ups. That span is between single sites of a thin, relaxed slab, and isn't the mean's error. In 173 test designs the innermost atoms alone moved the mean by at most about 0.25 eV.", "bulk_HSE06_and_r2SCAN_edges_seconds_on_16_CPUs": 7, "crystals": ["Bi is indexed in R-3m, with a = 4.521 Å, c = 12.034 Å, as DFT relaxed it. It started from the Crystallography Open Database's entry 9009658, which PET-MAD relaxed first."], "structure_relaxed_by_PET_MAD": {"cell_angstrom": [[-6.511, -6.076, 0.0], [13.023, -9.115, 0.0], [0.0, 0.0, 32.868]], "elements": ["F", "F", "F", "F", "F", "F", "F", "Mg", "Mg", "Mg", "Mg", "Mg", "Mg", "Mg", "Mg", "Mg", "Mg", "Mg", "Mg", "Mg", "Mg", "F", "F", "F", "F", "F", "F", "F", "F", "F", "F", "F", "F", "F", "F", "F", "F", "F", "F", "F", "F", "F", "F", "F", "F", "F", "F", "F", "F", "Mg", "Mg", "Mg", "Mg", "Mg", "Mg", "Mg", "Mg", "Mg", "Mg", "Mg", "Mg", "Mg", "Mg", "F", "F", "F", "F", "F", "F", "F", "F", "F", "F", "F", "F", "F", "F", "F", "F", "F", "F", "F", "F", "F", "F", "F", "F", "F", "F", "F", "F", "Mg", "Mg", "Mg", "Mg", "Mg", "Mg", "Mg", "Mg", "Mg", "Mg", "Mg", "Mg", "Mg", "Mg", "F", "F", "F", "F", "F", "F", "F", "F", "F", "F", "F", "F", "F", "F", "F", "F", "F", "F", "F", "F", "F", "Bi", "Bi", "Bi", "Bi", "Bi", "Bi", "Bi", "Bi", "Bi", "Bi", "Bi", "Bi", "Bi", "Bi", "Bi", "Bi", "Bi", "Bi", "Bi", "Bi", "Bi", "Bi", "Bi", "Bi", "Bi", "Bi", "Bi", "Bi", "Bi", "Bi", "Bi", "Bi", "Bi", "Bi", "Bi", "Bi", "Bi", "Bi", "Bi", "Bi", "Bi", "Bi", "Bi", "Bi", "Bi", "Bi", "Bi", "Bi"], "positions_angstrom": [[3.257, -12.157, 5.5], [3.257, -9.119, 5.5], [3.257, -3.042, 5.5], [3.257, -6.081, 5.5], [-3.255, -6.081, 5.5], [-3.255, -3.042, 5.5], [9.768, -9.119, 5.5], [3.258, -10.638, 6.635], [3.258, -7.6, 6.635], [-3.253, -7.6, 6.635], [3.258, -4.561, 6.635], [-3.253, -4.561, 6.635], [9.77, -10.638, 6.635], [9.77, -7.6, 6.635], [6.514, -12.156, 6.85], [6.514, -9.118, 6.85], [0.003, -9.118, 6.85], [6.514, -6.079, 6.85], [0.003, -6.079, 6.85], [0.003, -3.041, 6.85], [0.003, -0.003, 6.85], [1.23, -10.637, 6.673], [1.23, -7.598, 6.673], [1.23, -1.522, 6.673], [1.23, -4.56, 6.673], [7.742, -13.675, 6.673], [7.742, -10.637, 6.673], [7.742, -7.598, 6.673], [5.287, -10.637, 6.669], [5.287, -7.598, 6.669], [-1.224, -7.598, 6.669], [5.287, -4.56, 6.669], [-1.224, -4.56, 6.669], [-1.224, -1.522, 6.669], [5.287, -13.675, 6.669], [3.258, -12.155, 8.052], [3.258, -9.117, 8.052], [3.258, -3.04, 8.052], [3.258, -6.079, 8.052], [-3.253, -6.079, 8.052], [-3.253, -3.04, 8.052], [9.77, -9.117, 8.052], [6.512, -12.153, 8.766], [6.512, -9.115, 8.766], [0.001, -9.115, 8.766], [6.512, -6.077, 8.766], [0.001, -6.077, 8.766], [0.001, -3.039, 8.766], [0.001, -0.0, 8.766], [6.511, -10.634, 10.04], [6.511, -7.596, 10.04], [-0.0, -7.596, 10.04], [6.511, -4.557, 10.04], [-0.0, -4.557, 10.04], [-0.0, -1.519, 10.04], [6.511, -13.672, 10.04], [3.256, -12.153, 10.04], [3.256, -9.115, 10.04], [3.256, -3.038, 10.04], [3.256, -6.076, 10.04], [-3.256, -6.076, 10.04], [-3.256, -3.038, 10.04], [9.767, -9.115, 10.04], [4.54, -10.634, 10.04], [4.54, -7.596, 10.04], [-1.971, -7.596, 10.04], [4.54, -4.557, 10.04], [-1.971, -4.557, 10.04], [11.052, -10.634, 10.04], [4.54, -13.672, 10.04], [1.971, -10.634, 10.04], [1.971, -7.596, 10.04], [1.971, -1.519, 10.04], [1.971, -4.557, 10.04], [-4.54, -4.557, 10.04], [8.483, -10.634, 10.04], [8.483, -7.596, 10.04], [6.511, -12.152, 11.335], [6.507, -9.116, 11.336], [-0.004, -9.115, 11.33], [6.507, -6.079, 11.336], [-0.001, -6.077, 11.344], [0.001, -3.038, 11.332], [-0.002, 0.002, 11.333], [3.26, -12.155, 12.06], [3.264, -9.115, 12.061], [3.257, -3.039, 12.047], [3.258, -6.082, 12.057], [-3.256, -6.07, 12.055], [-3.261, -3.037, 12.061], [9.766, -9.112, 12.062], [3.253, -10.635, 13.433], [3.248, -7.596, 13.436], [-3.256, -7.584, 13.413], [3.255, -4.567, 13.416], [-3.251, -4.553, 13.434], [9.768, -10.632, 13.442], [9.765, -7.594, 13.44], [6.521, -12.151, 13.24], [6.501, -9.116, 13.242], [-0.003, -9.115, 13.232], [6.515, -6.078, 13.244], [-0.001, -6.076, 13.262], [0.004, -3.038, 13.236], [-0.006, 0.002, 13.238], [1.233, -10.632, 13.422], [1.23, -7.6, 13.449], [1.231, -1.515, 13.446], [1.234, -4.555, 13.445], [7.746, -13.676, 13.452], [7.744, -10.626, 13.455], [7.739, -7.605, 13.458], [5.28, -10.642, 13.462], [5.276, -7.595, 13.456], [-1.233, -7.599, 13.445], [5.281, -4.56, 13.455], [-1.23, -4.553, 13.45], [-1.232, -1.522, 13.434], [5.284, -13.662, 13.459], [3.227, -12.151, 14.62], [3.248, -9.119, 14.622], [3.254, -3.036, 14.578], [3.25, -6.073, 14.62], [-3.252, -6.08, 14.615], [-3.263, -3.037, 14.625], [9.796, -9.112, 14.624], [3.23, -3.248, 17.442], [-0.044, -6.249, 17.376], [4.064, -7.785, 17.387], [8.082, -9.322, 17.353], [12.183, -10.822, 17.413], [0.76, -10.842, 17.39], [4.875, -12.362, 17.39], [8.916, -13.856, 17.377], [0.724, -3.764, 19.049], [-2.53, -6.779, 19.011], [1.554, -8.316, 18.968], [5.615, -9.853, 19.031], [9.668, -11.341, 18.98], [4.81, -5.304, 19.065], [8.876, -6.822, 18.957], [6.446, -14.397, 19.046], [1.316, -1.41, 21.744], [-1.94, -4.448, 21.744], [2.13, -5.968, 21.744], [6.2, -7.487, 21.744], [10.269, -9.006, 21.744], [-1.126, -9.006, 21.744], [2.944, -10.525, 21.744], [7.014, -12.044, 21.744], [2.944, -3.436, 23.357], [-0.312, -6.474, 23.357], [3.758, -7.993, 23.357], [7.828, -9.512, 23.357], [11.897, -11.031, 23.357], [0.502, -11.031, 23.357], [4.572, -12.55, 23.357], [8.641, -14.07, 23.357], [0.502, -3.942, 25.755], [-2.754, -6.98, 25.755], [1.316, -8.499, 25.755], [5.386, -10.018, 25.755], [9.455, -11.538, 25.755], [4.572, -5.461, 25.755], [8.641, -6.98, 25.755], [6.2, -14.576, 25.755], [1.316, -1.41, 27.368], [-1.94, -4.448, 27.368], [2.13, -5.968, 27.368], [6.2, -7.487, 27.368], [10.269, -9.006, 27.368], [-1.126, -9.006, 27.368], [2.944, -10.525, 27.368], [7.014, -12.044, 27.368]]}, "structure_relaxed_by_DFT": {"cell_angstrom": [[-6.511, -6.076, 0.0], [13.023, -9.115, 0.0], [0.0, 0.0, 32.868]], "elements": ["F", "F", "F", "F", "F", "F", "F", "Mg", "Mg", "Mg", "Mg", "Mg", "Mg", "Mg", "Mg", "Mg", "Mg", "Mg", "Mg", "Mg", "Mg", "F", "F", "F", "F", "F", "F", "F", "F", "F", "F", "F", "F", "F", "F", "F", "F", "F", "F", "F", "F", "F", "F", "F", "F", "F", "F", "F", "F", "Mg", "Mg", "Mg", "Mg", "Mg", "Mg", "Mg", "Mg", "Mg", "Mg", "Mg", "Mg", "Mg", "Mg", "F", "F", "F", "F", "F", "F", "F", "F", "F", "F", "F", "F", "F", "F", "F", "F", "F", "F", "F", "F", "F", "F", "F", "F", "F", "F", "F", "F", "Mg", "Mg", "Mg", "Mg", "Mg", "Mg", "Mg", "Mg", "Mg", "Mg", "Mg", "Mg", "Mg", "Mg", "F", "F", "F", "F", "F", "F", "F", "F", "F", "F", "F", "F", "F", "F", "F", "F", "F", "F", "F", "F", "F", "Bi", "Bi", "Bi", "Bi", "Bi", "Bi", "Bi", "Bi", "Bi", "Bi", "Bi", "Bi", "Bi", "Bi", "Bi", "Bi", "Bi", "Bi", "Bi", "Bi", "Bi", "Bi", "Bi", "Bi", "Bi", "Bi", "Bi", "Bi", "Bi", "Bi", "Bi", "Bi", "Bi", "Bi", "Bi", "Bi", "Bi", "Bi", "Bi", "Bi", "Bi", "Bi", "Bi", "Bi", "Bi", "Bi", "Bi", "Bi"], "positions_angstrom": [[3.257, -12.157, 5.5], [3.257, -9.119, 5.5], [3.257, -3.042, 5.5], [3.257, -6.081, 5.5], [-3.255, -6.081, 5.5], [-3.255, -3.042, 5.5], [9.768, -9.119, 5.5], [3.258, -10.638, 6.635], [3.258, -7.6, 6.635], [-3.253, -7.6, 6.635], [3.258, -4.561, 6.635], [-3.253, -4.561, 6.635], [9.77, -10.638, 6.635], [9.77, -7.6, 6.635], [6.514, -12.156, 6.85], [6.514, -9.118, 6.85], [0.003, -9.118, 6.85], [6.514, -6.079, 6.85], [0.003, -6.079, 6.85], [0.003, -3.041, 6.85], [0.003, -0.003, 6.85], [1.23, -10.637, 6.673], [1.23, -7.598, 6.673], [1.23, -1.522, 6.673], [1.23, -4.56, 6.673], [7.742, -13.675, 6.673], [7.742, -10.637, 6.673], [7.742, -7.598, 6.673], [5.287, -10.637, 6.669], [5.287, -7.598, 6.669], [-1.224, -7.598, 6.669], [5.287, -4.56, 6.669], [-1.224, -4.56, 6.669], [-1.224, -1.522, 6.669], [5.287, -13.675, 6.669], [3.258, -12.155, 8.052], [3.258, -9.117, 8.052], [3.258, -3.04, 8.052], [3.258, -6.079, 8.052], [-3.253, -6.079, 8.052], [-3.253, -3.04, 8.052], [9.77, -9.117, 8.052], [6.512, -12.153, 8.766], [6.512, -9.115, 8.766], [0.001, -9.115, 8.766], [6.512, -6.077, 8.766], [0.001, -6.077, 8.766], [0.001, -3.039, 8.766], [0.001, -0.0, 8.766], [6.511, -10.634, 10.04], [6.511, -7.596, 10.04], [0.0, -7.596, 10.04], [6.511, -4.557, 10.04], [0.0, -4.557, 10.04], [0.0, -1.519, 10.04], [6.511, -13.672, 10.04], [3.256, -12.153, 10.04], [3.256, -9.115, 10.04], [3.256, -3.038, 10.04], [3.256, -6.076, 10.04], [-3.256, -6.076, 10.04], [-3.256, -3.038, 10.04], [9.767, -9.115, 10.04], [4.54, -10.634, 10.04], [4.54, -7.596, 10.04], [-1.971, -7.596, 10.04], [4.54, -4.557, 10.04], [-1.971, -4.557, 10.04], [11.052, -10.634, 10.04], [4.54, -13.672, 10.04], [1.971, -10.634, 10.04], [1.971, -7.596, 10.04], [1.971, -1.519, 10.04], [1.971, -4.557, 10.04], [-4.54, -4.557, 10.04], [8.483, -10.634, 10.04], [8.483, -7.596, 10.04], [6.513, -12.152, 11.326], [6.506, -9.116, 11.329], [-0.004, -9.114, 11.31], [6.506, -6.083, 11.325], [0.003, -6.074, 11.336], [0.009, -3.036, 11.317], [0.006, 0.005, 11.32], [3.272, -12.157, 12.024], [3.276, -9.11, 12.026], [3.247, -3.04, 12.003], [3.258, -6.085, 12.024], [-3.265, -6.061, 12.015], [-3.265, -3.036, 12.027], [9.759, -9.111, 12.03], [3.249, -10.635, 13.4], [3.248, -7.596, 13.417], [-3.249, -7.578, 13.365], [3.256, -4.57, 13.383], [-3.245, -4.546, 13.409], [9.776, -10.63, 13.42], [9.767, -7.595, 13.416], [6.519, -12.149, 13.26], [6.51, -9.116, 13.267], [-0.002, -9.117, 13.237], [6.52, -6.075, 13.266], [-0.002, -6.074, 13.293], [0.006, -3.03, 13.248], [-0.007, 0.005, 13.25], [1.241, -10.626, 13.329], [1.235, -7.603, 13.399], [1.238, -1.505, 13.41], [1.239, -4.546, 13.407], [7.75, -13.673, 13.42], [7.756, -10.631, 13.402], [7.749, -7.604, 13.405], [5.275, -10.636, 13.429], [5.274, -7.594, 13.431], [-1.237, -7.604, 13.364], [5.274, -4.562, 13.392], [-1.232, -4.54, 13.394], [-1.237, -1.517, 13.346], [5.277, -13.66, 13.402], [3.185, -12.146, 14.569], [3.218, -9.127, 14.575], [3.275, -3.025, 14.503], [3.235, -6.067, 14.58], [-3.207, -6.082, 14.554], [-3.243, -3.033, 14.584], [9.837, -9.109, 14.588], [3.167, -3.325, 17.255], [-0.138, -6.268, 16.999], [4.066, -7.808, 17.138], [7.91, -9.374, 17.006], [12.139, -10.834, 17.063], [0.615, -10.885, 16.999], [4.89, -12.374, 17.078], [8.783, -13.926, 17.114], [0.591, -3.814, 18.744], [-2.575, -6.809, 18.73], [1.461, -8.348, 18.571], [5.543, -9.906, 18.809], [9.591, -11.363, 18.617], [4.788, -5.363, 18.854], [8.803, -6.846, 18.536], [6.339, -14.451, 18.802], [1.357, -1.391, 21.27], [-1.898, -4.429, 21.27], [2.171, -5.948, 21.27], [6.241, -7.468, 21.27], [10.31, -8.987, 21.27], [-1.084, -8.987, 21.27], [2.985, -10.506, 21.27], [7.055, -12.025, 21.27], [2.985, -3.417, 22.882], [-0.271, -6.455, 22.882], [3.799, -7.974, 22.882], [7.869, -9.493, 22.882], [11.938, -11.012, 22.882], [0.543, -11.012, 22.882], [4.613, -12.531, 22.882], [8.683, -14.05, 22.882], [0.543, -3.923, 25.281], [-2.712, -6.961, 25.281], [1.357, -8.48, 25.281], [5.427, -9.999, 25.281], [9.496, -11.518, 25.281], [4.613, -5.442, 25.281], [8.683, -6.961, 25.281], [6.241, -14.557, 25.281], [1.357, -1.391, 26.894], [-1.898, -4.429, 26.894], [2.171, -5.948, 26.894], [6.241, -7.468, 26.894], [10.31, -8.987, 26.894], [-1.084, -8.987, 26.894], [2.985, -10.506, 26.894], [7.055, -12.025, 26.894]]}, "run_times": ["search of a film's placings with PET-MAD (174 atoms): 88 s on 16 vCPUs (AMD EPYC).", "r²SCAN+rVV10 relaxation of a slab, 5 runs (48 to 174 atoms): 46 to 683 s each on 16 vCPUs (AMD EPYC, Intel Xeon).", "r²SCAN+rVV10 levels of a slab (174 atoms): 182 s on 16 vCPUs (Intel Xeon)."]}